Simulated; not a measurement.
{"formula": "CuGaRhO4", "space_group": "P4_122", "property": "relaxed structure and formation energy", "method": {"name": "r²SCAN+U (U = 3 eV on Cu)", "program": "dft", "known_error": "On oxides, oxysalts and halides of mono- and divalent Cu in our tests, each left out of the fit of its elements' energies, it missed measured formation enthalpies by 0.02 eV per atom on average. Its competing phases and elements may have used any of our builds. Put on one zero, their energies agreed within 0.13 meV per atom in nine of ten, but about one magnetic run in fifty ended in another state."}, "notes": ["A learned potential took the relaxation's first steps, and DFT finished it. No distortion of lower symmetry was looked for, except any that an order of spins or orbitals brings, so the crystal may be unstable against one.", "The hull is built from a list of measured and predicted phases of these elements, in the same method. Most of those were relaxed by a learned potential and then loosely by DFT, which in a few left the potential's cell as it was.", "The energies of the metals with a U, and of O₂, F₂ and Cl₂, each have a shift that is fitted to measured formation enthalpies.", "A label such as O1 counts that element's sites, in the structure's order.", "The formation energy is relative to Cu's fitted energy, α-Ga, fcc Rh and O₂'s fitted energy.", "Our list of phases has no other structure of this formula, so none was compared.", "In our tests on ten oxides and oxychlorides of divalent Cu, the gap in r²SCAN with a U missed measured ones by 0.4 eV on average, and was from 1.0 too narrow to 0.4 too wide.", "r²SCAN+U can choose the wrong magnetic order, or give one to a crystal that really has none.", "Where Cu is beyond divalent, the gap and the moments can be false: r²SCAN with a U gave both to LaCuO₃, whose films are paramagnetic metals (Wang et al., arXiv:2504.07369, 2025)."], "caution": "Some of these results are doubtful; see the notes after them.", "values": {"formation_energy_eV_per_atom": -1.346, "energy_above_hull_meV_per_atom": 25, "band_gap_eV": 0.14, "gap_is_direct": false, "least_direct_gap_eV": 0.31, "density_g_per_cm3": 6.75, "volume_Å3_per_atom": 10.55, "magnetic_order": "ferromagnetic", "kind_of_order_is_decided_in_this_method": false, "net_moment_μB_per_formula_unit": 1.0, "dimensions_of_bonding": 3, "is_polar": false, "nearest_neighbours_Å": {"Cu–O": 1.99, "Ga–O": 1.99, "Rh–O": 2.03}, "neighbours": {"Cu": "4 O (2 at 1.99 and 2 at 2.00 Å) [CuO₄ tetrahedron, angles 102 to 122°]", "Ga": "6 O at 1.99 Å [GaO₆ octahedron, angles 83 to 98°]", "Rh": "6 O (2 at 2.03 and 4 at 2.04 Å) [RhO₆ octahedron, angles 80 to 100°]", "O1": "2 Ga at 1.99 Å, 1 Cu at 2.00 Å and 1 Rh at 2.04 Å", "O2": "1 Cu at 1.99 Å, 1 Ga at 1.99 Å and 2 Rh at 2.03 and 2.04 Å"}, "shortest_distances_of_other_pairs_Å": {"Ga–Ga": 2.9, "Ga–Rh": 2.93, "Rh–Rh": 2.95, "Cu–Rh": 3.33, "Cu–Ga": 3.35, "Cu–Cu": 3.62}, "lowest_mixture_of_other_formulas": [{"formula": "Ga2O3", "space_group": "C2/m", "share_of_atoms": 0.357, "formation_energy_eV_per_atom": -2.176, "structure_is_from": "the Materials Project"}, {"formula": "CuRhO2", "space_group": "R-3m", "share_of_atoms": 0.286, "formation_energy_eV_per_atom": -0.882, "structure_is_from": "the Materials Project"}, {"formula": "RhO2", "space_group": "P4_2/mnm", "share_of_atoms": 0.214, "formation_energy_eV_per_atom": -1.055, "structure_is_from": "the Materials Project"}, {"formula": "CuO", "space_group": "C2/c", "share_of_atoms": 0.143, "formation_energy_eV_per_atom": -0.813, "structure_is_from": "the Materials Project"}], "energy_above_that_mixture_meV_per_atom": 25}, "structure": {"cell": {"a": 6.106, "c": 7.922}, "sites": [["Cu", "4c", 0.252, 0.252, 0.375], ["Ga", "4a", 0, 0.2458, 0], ["Rh", "4b", 0.5, 0.247, 0], ["O", "8d", 0.0318, 0.245, 0.7499], ["O", "8d", 0.2445, 0.462, 1.0049]], "relaxed_in": "r²SCAN+U (U = 3 eV on Cu)", "before_relaxation": {"source": "a calculated one from the Open Quantum Materials Database", "space_group": "P4_122", "cell": {"a": 6.021, "c": 8.215}, "sites": [["Cu", "4c", 0.2465, 0.2465, 0.375], ["Ga", "4a", 0, 0.246, 0], ["Rh", "4b", 0.5, 0.2497, 0], ["O", "8d", 0.025, 0.2461, 0.7563], ["O", "8d", 0.2451, 0.4718, 0.9973]]}}, "notes_on_the_results": {"notes": ["Another state ties with parallel spins, which are shown by convention.", "Through its 4 O, Cu shares corners with 6 Ga and 6 Rh. Through its 6 O, Ga shares edges with 2 Ga and 4 Rh, and corners with 6 Cu. Through its 6 O, Rh shares edges with 4 Ga and 2 Rh, and corners with 6 Cu.", "The magnetic order is undecided, since the lowest states are too close to rank with confidence.", "The gap depends on the order: in r²SCAN+U and on the same k-points, another state, with opposed spins and no net moment, has a gap that is 0.18 eV wider.", "Occupations of the d shells' natural orbitals, out of 1 for each spin, with U = 3 eV on Cu: Cu, majority 1.00 × 2, 0.99 × 3 and minority 1.00 × 2, 0.99 × 2, 0.40.", "The electrons with a U may settle in several states, and this is the lowest that a search found in this cell.", "The band gap is indirect, from Γ to a point near k = (0.5, 0, 0.42). Both edges of the gap belong to the minority spin. The least direct gap within one spin lies at a point near k = (0.06, 0.03, 0). Here k is in the reciprocal axes of the conventional cell."]}, "run_times": {"relaxation_and_ground_state": ["The learned potential PET-MAD, first guess at the structure, which DFT may not use (28 atoms): 13 s on 4 vCPUs (AMD EPYC).", "r²SCAN+U single point, 5 runs (28 atoms): from 23 s (3×3×3 k-mesh, spin-polarised, light settings) to 45 s (36 k-points, spin-polarised) on 4 vCPUs (AMD EPYC), summing to 2.6 min.", "r²SCAN+U single point, 12 runs (spin-polarised): from 18 s (28 atoms, 64 k-points, light settings) to 60 s (28 atoms, 6×6×6 k-mesh) on 16 vCPUs (AMD EPYC), summing to 8.2 min.", "r²SCAN+U search for the lowest filling of the orbitals, 2 runs (28 atoms, 8 k-points, spin-polarised, light settings): 33 s to 11 min each on 4 vCPUs (AMD EPYC).", "r²SCAN+U relaxation, 7 runs (spin-polarised): from 45 s (28 atoms, 180 k-points, 2 steps) to 3.6 min (56 atoms, 90 k-points, 5 steps) on 16 vCPUs (AMD EPYC), summing to 12 min.", "r²SCAN+U single point with band energies, 3 runs (28 atoms, 180 k-points, spin-polarised): from 37 s (bands at 19 k-points) to 67 s (bands at 84 k-points) on 16 vCPUs (AMD EPYC), summing to 2.5 min.", "Together these used 6.9 vCPU-hours."]}}